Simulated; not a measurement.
{"formula": "Ba2MgAlTe5", "space_group": "Cmc2_1", "property": "orbital make-up of the electronic states", "method": {"name": "r²SCAN+rVV10, with Löwdin's projections of the states", "program": "our DFT code", "known_error": "In our tests on 61 crystals, our DFT code and VASP agreed within 0.05 eV on a centre and 1 point on a share nine times in ten, but another choice of orbitals often changes a share by 10 to 60% of itself, and typically moves a centre by 0.1 eV, or by 0.3 for an early metal's d and 0.7 for a metal's p."}, "notes": ["Our DFT code projects the states on free atoms' orbitals, made orthogonal by Löwdin's method, and our own script averages over energy, so counts and shares are approximate.", "A shell's centre is the mean energy of the middle 80% of its filled states, over all its element's atoms, and its marks are the means around their 10% and 90% points. Its count includes its share of the bonds, so a formally empty shell has one too.", "Energies are from the Fermi level, and states are counted down to −17 eV. A shell may have gaps between its marks, so its centre is a mean and needn't be a level. Weight in a distant band can pull a mark far out, and the centre too.", "Densities of states are of both spins, and are converged to about 5%, except beside narrow peaks and in dips. Those at the Fermi level are averaged over about 0.1 eV, so beside a steep edge they take in its tail.", "The rest of the states lies in shells that aren't named, such as most elements' outer s, or in no orbital, as between the atoms. Most metals' empty p shells aren't projected on, so their neighbours' counts and shares take in part of that weight.", "The empty d shell of Ba is projected on for the shares, and not for the counts.", "The d shell of Ba is wide enough to take in part of the neighbours' states, so its weight at the Fermi level can be too high.", "These states are calculated without spin–orbit coupling, which would split Ba 5p and Te 5p."], "structure": {"cell": {"a": 4.434, "b": 20.212, "c": 13.722}, "sites": [["Ba", "4a", 0, 0.124, 0], ["Ba", "4a", 0, 0.1224, 0.3767], ["Mg", "4a", 0, 0.2187, 0.7107], ["Al", "4a", 0, 0.4295, 0.1228], ["Te", "4a", 0, 0.0497, 0.7305], ["Te", "4a", 0, 0.2964, 0.346], ["Te", "4a", 0, 0.3049, 0.0625], ["Te", "4a", 0, 0.3576, 0.6903], ["Te", "4a", 0, 0.4957, 0.9621]], "relaxed_in": "r²SCAN+rVV10", "starting_structure": "a calculated one from the Alexandria database"}, "values": {"filled_shells": {"Ba 5p": {"electrons_per_atom": 6.0, "centre_eV": -12.63, "lower_mark_eV": -12.8, "upper_mark_eV": -11.9}, "Al 3p": {"electrons_per_atom": 1.9, "centre_eV": null, "lower_mark_eV": null, "upper_mark_eV": -1.4}, "Te 5s": {"electrons_per_atom": 1.8, "centre_eV": -10.04, "lower_mark_eV": -11.1, "upper_mark_eV": -8.1}, "Te 5p": {"electrons_per_atom": 5.0, "centre_eV": -1.48, "lower_mark_eV": -3.4, "upper_mark_eV": -0.3}}, "states_at_the_fermi_level_per_eV_per_atom": 0.5, "mean_states_per_eV_per_atom_in_ranges_from_the_fermi_level": {"−1.5 to 0 eV": 1.11, "−0.3 to 0 eV": 0.78, "0 to 0.3 eV": 0.36, "0 to 1.5 eV": 0.074}, "shares_at_the_fermi_level_percent": {"Te 5p": 91, "Ba 5d": 5, "Al 3p": 1, "the rest": 3}, "states_at_the_fermi_level_per_eV_per_atom_of_its_element": {"Ba 5d": 0.12, "Al 3p": 0.035, "Te 5s": 0.004, "Te 5p": 0.82}}, "ground_state": {"method": "r²SCAN+rVV10", "program": "our DFT code", "energy_above_hull_meV_per_atom": 96, "magnetic_order": "none"}, "notes_on_the_results": {"notes": ["Part of Al 3p lies far down, among the s bands, which pull its lower mark down to −10.6 eV, and can pull its centre too, which comes out at −4.66 eV, so neither is given as a value.", "Within 1.5 eV of the Fermi level the density of states, per eV and atom and averaged over about 0.1 eV, is highest (1.34) at −0.45 eV. It stays above half of that from −2.23 to −0.12 eV, which reaches beyond those 1.5 eV. Within 1.5 eV of the Fermi level it is lowest (0.000) at +1.05 eV."]}, "run_times": {"this_property": ["Our DFT code, r²SCAN+rVV10 single point with density of states, 2 runs (18 atoms, 192 k-points, 1,125-point k-mesh for the density of states): 8.8 to 9.5 min each on 16 vCPUs (Intel Xeon).", "Of these, the runs added for the analysis of the shells (methods run: r²SCAN+rVV10) used 2.5 vCPU-hours.", "Of these, the runs added for the analysis of the Fermi level (methods run: r²SCAN+rVV10) used 2.3 vCPU-hours.", "A calculation may also rest on runs that weren't added for it."]}}